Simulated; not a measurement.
{"formula": "CoPtZn2", "space_group": "Fm-3m", "property": "plasma frequency and Fermi velocity", "method": {"name": "r²SCAN", "program": "The DFT code and BoltzTraP2 26.3.1", "known_error": "In our tests on 28 metals, its plasma frequencies missed the measured ones by 13% in the median and were mostly too high, most of all in the magnets Fe and FeSn, at 1.7 and 2.6 times the measured."}, "notes": ["BoltzTraP2 interpolated the bands from 213 irreducible k-points. The sums over the Fermi surface are at 300 K, without spin–orbit coupling, averaged over magnetic domains. The plasma frequency is Drude's, unscreened. All electrons are taken to have one mean free path λ, which isn't calculated. Correlations that make electrons heavier are left out.", "These are the figures of the magnetic order that is given, and can change much with that order.", "The remaining notes are on the crystal's structure and ground state.", "r²SCAN puts the magnetic metals Cr, Fe and Co too low in energy beside many of their compounds, so one that has been made can seem unstable, most of all where that element is among its competing phases.", "r²SCAN can give a metal moments that are too large, or that the real one lacks, and can choose the wrong order."], "structure": {"cell": {"a": 5.967}, "sites": [["Co", "4a", 0, 0, 0], ["Pt", "4b", 0.5, 0.5, 0.5], ["Zn", "8c", 0.25, 0.25, 0.25]], "relaxed_in": "r²SCAN", "starting_structure": "a calculated one from the Open Quantum Materials Database"}, "values": {"plasma_frequency_eV": 5.45, "rms_fermi_velocity_1e5_m_per_s": 7.55, "resistivity_times_mean_free_path_1e-16_ohm_m2": 12.9}, "ground_state": {"method": "r²SCAN", "program": "dft", "energy_above_hull_meV_per_atom": 61, "magnetic_order": "antiferromagnetic"}, "notes_on_the_results": {"notes": ["On their own k-mesh, these sums have 0.26 states per eV and atom at the Fermi level."]}, "run_times": {"this_property": ["r²SCAN single point with band energies, 3 runs (8 atoms, 864 k-points, spin-polarised): from 12 s (bands at 98 k-points) to 26 s (bands at 320 k-points) on 16 vCPUs (AMD EPYC), summing to 56 s.", "BoltzTraP2, band interpolation and Boltzmann transport, 2 runs (8 atoms, 12 bands): 14 s (98 irreducible k-points) and 18 s (213 irreducible k-points) on 4 vCPUs (AMD EPYC).", "Together these used 17 vCPU-minutes."]}}